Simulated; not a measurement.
{"formula": "Sr4Pt2Bi5", "space_group": "P2/m", "property": "Bader charges", "method": {"name": "r²SCAN+rVV10, with Bader's analysis of the density", "program": "our DFT code", "known_error": "In our tests on over 100 crystals, our DFT code's and VASP's mean charges of an element differed by 0.01 e in the median, and by about 0.3 e at most, in perchlorates, where our DFT code's match a calculation with all the electrons."}, "notes": ["A Bader charge is not an oxidation state: in a salt it's usually smaller, and in an alloy it also counts how the atoms share the space.", "Our own script averages the atoms' charges, and gives any maximum of the density on a bond between two like atoms of a non-metal or metalloid to those atoms.", "Electrons between the atoms, as in an electride, count as an atom's unless the density has a maximum there.", "The values leave out spin–orbit coupling."], "values": {"mean_charges_e": {"Sr": 1.4, "Pt": -1.2, "Bi": -0.64}, "mean_basin_volumes_Å3": {"Sr": 20.3, "Pt": 30.6, "Bi": 39.7}}, "structure": {"cell": {"a": 7.839, "b": 4.624, "c": 9.406, "beta": 91.12}, "sites": [["Sr", "2m", 0.2708, 0, 0.5889], ["Sr", "2m", 0.2825, 0, 0.1366], ["Pt", "2n", 0.4152, 0.5, 0.3749], ["Bi", "1b", 0, 0.5, 0], ["Bi", "2n", 0.069, 0.5, 0.3411], ["Bi", "2n", 0.3829, 0.5, 0.8619]], "relaxed_in": "r²SCAN+rVV10", "starting_structure": "a calculated one from the Alexandria database"}, "ground_state": {"method": "r²SCAN+rVV10", "program": "our DFT code", "energy_above_hull_meV_per_atom": 55, "magnetic_order": "none"}, "run_times": {"this_property": ["Our DFT code, r²SCAN+rVV10 single point with Bader charges (11 atoms, 256 k-points): 18 s on 16 vCPUs (AMD EPYC)."]}}